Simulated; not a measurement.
{"formula": "CsYSiO4", "space_group": "P2_1/m", "property": "spin–orbit splittings at the band edges", "method": {"name": "r²SCAN with spin–orbit coupling", "program": "dft", "known_error": "In our tests on 11 semiconductors with no atom heavier than tellurium, r²SCAN's split-off energies were typically 5% under the measured ones (in Carrier and Wei, arXiv:cond-mat/0403409), while its gaps are usually too narrow, and its spin splittings have had only one test against measurement (Sakano et al., arXiv:1205.3005)."}, "notes": ["The bands, and so the gap, were made self-consistent with spin–orbit coupling, with no atom moved.", "The crystal has an inversion, which with time reversal keeps every level twofold, so no band's spins are split.", "Coordinates of k are in the reciprocal axes of the conventional cell.", "The remaining notes are on the crystal's structure and ground state.", "The gap in r²SCAN is typically 20 to 30% too narrow, by our tests."], "values": {"r²SCAN_gap_without_the_coupling_eV": 5.33, "r²SCAN_gap_with_the_coupling_eV": 5.33, "valence_top_at": "near k = (0, 0, 0.33)", "conduction_bottom_at": "Γ", "valence_spin_splitting_meV": 0, "valence_spin_splitting_coefficient_α_eV_Å": 0, "conduction_spin_splitting_meV": 0, "conduction_spin_splitting_coefficient_α_eV_Å": 0}, "structure": {"cell": {"a": 5.566, "b": 5.696, "c": 8.023, "beta": 108.67}, "sites": [["Cs", "2e", 0.2002, 0.25, 0.4323], ["Y", "2e", 0.2809, 0.25, 0.961], ["Si", "2e", 0.736, 0.25, 0.8511], ["O", "2e", 0.9106, 0.25, 0.7239], ["O", "2e", 0.9347, 0.25, 0.0512], ["O", "4f", 0.4584, 0.5266, 0.1677]], "relaxed_in": "r²SCAN", "starting_structure": "a calculated one from the Alexandria database"}, "ground_state": {"method": "r²SCAN", "program": "dft", "energy_above_hull_meV_per_atom": 27, "magnetic_order": "none"}, "notes_on_the_results": {"notes": ["Without the coupling, neither edge is a threefold level that lies clear of the other bands, so no split-off energy is given."]}, "run_times": {"this_property": ["r²SCAN+SOC single point with band energies (14 atoms, 36 k-points, with a search for the band edges over many further k-points): 9 s on 16 vCPUs (Intel Xeon)."]}}